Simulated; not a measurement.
{"formula": "CaGa2I8", "space_group": "C2/m", "property": "Bader charges", "method": {"name": "r²SCAN+rVV10, with Bader's analysis of the density", "program": "our DFT code", "known_error": "In our tests on over 100 crystals, our DFT code's and VASP's mean charges of an element differed by 0.01 e in the median, and by about 0.3 e at most, in perchlorates, where our DFT code's match a calculation with all the electrons."}, "notes": ["Sites are numbered by element in the order of the structure's list, and are given only where an element's atoms differ by 0.05 e or more.", "A Bader charge is not an oxidation state: in a salt it's usually smaller, and in an alloy it also counts how the atoms share the space.", "Our own script averages the atoms' charges, and gives any maximum of the density on a bond between two like atoms of a non-metal or metalloid to those atoms.", "The values leave out spin–orbit coupling.", "The remaining notes are on the crystal's structure and ground state.", "The gap of a halide in r²SCAN+rVV10 is typically 25 to 35% too narrow, by our tests.", "With spin–orbit coupling a gap in r²SCAN+rVV10 is usually too narrow, so it needn't be nearer the real one than the gap without."], "structure": {"cell": {"a": 13.58, "b": 10.096, "c": 6.968, "beta": 97.17}, "sites": [["Ca", "2a", 0, 0, 0], ["Ga", "4i", 0.1998, 0, 0.6535], ["I", "4i", 0.1971, 0, 0.2828], ["I", "4i", 0.3803, 0, 0.7932], ["I", "8j", 0.1041, 0.2041, 0.7575]], "relaxed_in": "r²SCAN+rVV10", "starting_structure": "a calculated one from the Open Quantum Materials Database"}, "values": {"mean_charges_e": {"Ca": 1.52, "Ga": 1.05, "I": -0.45}, "charges_of_unlike_sites_e": {"I1": -0.49, "I2": -0.39, "I3": -0.46}, "mean_basin_volumes_Å3": {"Ca": 14.6, "Ga": 15.3, "I": 52.6}}, "ground_state": {"method": "r²SCAN+rVV10", "program": "our DFT code", "energy_above_hull_meV_per_atom": 9, "magnetic_order": "none"}, "run_times": {"this_property": ["Our DFT code, r²SCAN+rVV10 single point with Bader charges (11 atoms, 90 k-points): 37 s on 16 vCPUs (Intel Xeon)."]}}